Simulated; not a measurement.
{"series": "A molecule breaks one of a surface atom's bonds (the proton's relay: none; the surface: amorphous Si₂N₂O with 1.7 NH₂, 3.4 OH and 3.4 NH per nm²; the site: 1; the bond: to *O (a back bond); the atom's end groups: (OH); the atom's bonds to the solid: 3)", "what_changes": "the etchant", "about": "These values are gathered from the members' own records, and the series may have further members that aren't given here. A pair of members is compared in the methods that have both. The methods disagree on it if two put it in opposite orders, each by more than any stated margin, and it's otherwise too close to tell if one is within that margin. Signs are counted likewise. A percentage is null where the mean size is within the margin. Agreement between methods doesn't show that they're right.", "quantities": [{"quantity": "the barrier from the lowest earlier minimum on the surface to the saddle, in eV"}, {"quantity": "the largest rise on the whole way from the reactants to the products, any desorption included, in eV"}, {"quantity": "the saddle's energy from the gas, in eV", "methods_and_checks": ["Plane-wave PAW DFT on slabs in VASP 6.6.1, with no zero-point terms. A learned potential proposed the structures, r²SCAN+rVV10 converged them, and any other method is a single point on those. Where 17 saddles from the same search were set against experiments, mostly for small molecules on silicon and metals, r²SCAN+rVV10's energy from the gas was off by 0.38 eV on average (70% of their mean size), and too low in 16. Against seven measured activation energies of eliminations from silanes, halodisilanes and germanes in the gas, r²SCAN+rVV10 with zero-point terms was off by 0.18 eV on average (8%), and missed our mark on the changes between like reactions (0.28 eV off, or about 100% of their mean size). On those molecules ωB97M-V (7%) and CCSD(T) (5%) met our marks. The highest step of one atom's removal didn't predict the measured activation energies of eight whole etches of Si and SiO₂, and missed our mark. Three of those, all by halogens or their atoms, had a stage for which no path to a stable product was found, and the other five were off by 0.8 eV on average (about 80%). These checks, and any counts of repeated searches, are from calculations in our DFT code, another code. The quickest 26 of 28 steps that were searched afresh in both codes had the same sort of outcome, though in one a search found only a part of the path. Their r²SCAN+rVV10 barriers and other energies differed by a mean 0.018 eV (under 2%), and by at most 0.05 eV but for two reaction energies (0.13 and 0.28 eV), whose searches probably found different products. The other 2 weren't compared. RPBE has no dispersion term, so can put a state that dispersion binds, as it does a large adsorbed molecule, far too high. The methods' agreement is therefore also counted without it."], "members": [{"member": "HCl", "note": "Its own record lists a doubt. Its path starts with one bond already parted, for which no saddle was located. In its adsorbed complex a proton is shared or has passed to a base.", "r²SCAN+rVV10": 0.96, "HSE06-D3(BJ)": 1.02, "rev-vdW-DF2": 0.91, "RPBE": 1.51}, {"member": "HF", "note": "Its own record lists a doubt.", "r²SCAN+rVV10": 0.86, "HSE06-D3(BJ)": 1.05, "rev-vdW-DF2": 0.87, "RPBE": 1.34}, {"member": "H₂O", "note": "Its own record lists a doubt. A proton is held on the way by the surface's own N, so the surface helps this path as a base or a relay would. ", "r²SCAN+rVV10": 0.98, "HSE06-D3(BJ)": 1.14, "rev-vdW-DF2": 0.92, "RPBE": 1.47}], "agreement": {"margin": 0.03, "all methods but RPBE": {"on_each_member's_sign": {"agree": 3, "disagree": 0}, "on_each_pair's_order": {"agree": 1, "disagree": 0, "too_close_to_tell": 2}}, "all methods": {"on_each_member's_sign": {"agree": 3, "disagree": 0}, "on_each_pair's_order": {"agree": 1, "disagree": 1, "too_close_to_tell": 1}}, "HSE06-D3(BJ) against r²SCAN+rVV10": {"on_each_member's_sign": {"agree": 3, "disagree": 0}, "on_each_pair's_order": {"agree": 1, "disagree": 0, "too_close_to_tell": 2}, "mean_difference": 0.137, "mean_absolute_difference_as_percent_of_the_mean_size": 14.6, "mean_absolute_difference_in_changes_between_members_as_percent_of_their_mean_size": 108.3}, "rev-vdW-DF2 against r²SCAN+rVV10": {"on_each_member's_sign": {"agree": 3, "disagree": 0}, "on_each_pair's_order": {"agree": 2, "disagree": 0, "too_close_to_tell": 1}, "mean_difference": -0.0333, "mean_absolute_difference_as_percent_of_the_mean_size": 4.3, "mean_absolute_difference_in_changes_between_members_as_percent_of_their_mean_size": 58.3}, "RPBE against r²SCAN+rVV10": {"on_each_member's_sign": {"agree": 3, "disagree": 0}, "on_each_pair's_order": {"agree": 2, "disagree": 0, "too_close_to_tell": 1}, "mean_difference": 0.507, "mean_absolute_difference_as_percent_of_the_mean_size": 54.3, "mean_absolute_difference_in_changes_between_members_as_percent_of_their_mean_size": 58.3}}}, {"quantity": "the adsorption energy, in eV"}, {"quantity": "the reaction energy, in eV"}]}